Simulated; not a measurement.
{"series": "Wet etching by NH₂OH, by its O, with 3 further water molecules: MO₂(OH)–OMO₂OH", "what_changes": "the element M", "about": "These values are gathered from the members' own records, and the series may have further members that aren't given here. A pair of members is compared in the methods that have both. The methods disagree on it if two put it in opposite orders, each by more than any stated margin, and it's otherwise too close to tell if one is within that margin. Signs are counted likewise. A percentage is null where the mean size is within the margin. Agreement between methods doesn't show that they're right.", "quantities": [{"quantity": "the free-energy barrier at 25 °C, in kJ/mol, as the largest rise from the separate reactants, their complex or an intermediate", "methods_and_checks": ["Each cluster is a free molecule, whose name gives the bond that breaks after a dash, or as atoms 1 and 2 of its SMILES, and one step's rate isn't a film's etch rate. The functionals' values are def2-TZVPD single points by PySCF 2.15.1, in SMD water unless another continuum is named, on B3LYP-D4's structures, which a learned potential proposed, and with B3LYP-D4's vibrations. Any CCSD(T) is Psi4 1.11's DLPNO, with MP2's correction to the basis limit and ωB97M-V's solvation. The separate reactants are the cluster alone, and the etchant with its waters, each at 1 mol/L but for water, which is pure. Every method's barrier is along the path whose top is the lowest found by ωB97M-V, though it may start from a minimum beside that path, and every method's highest free energy is on that same path, which needn't be the lowest by the other methods. These calculations missed their check against measurements. ωB97M-V's barriers are 13 kJ/mol (17%) off on average for molecules in water, and order 49 of 53 clearly different pairs rightly, but its differences are about as far off as the measured ones are large. Against films' etch rates it's 27 kJ/mol (30%) off for Si, Ge and their compounds, and 44 (54%) too low for metals' oxides. It orders only 24 of 35 clear pairs of films rightly, and wrongly makes nitride faster than silica in dilute HF, and Ge slower than Si in H₂O₂.", "A metal starts with at most four neighbours here, fewer than it has in many solids, and so may react far more easily than its film. Its levels include its uptake of water, which is taken to be fast, so they aren't like for like with a nonmetal's. It can take up only the case's own few waters, which it shares with any second metal, so it may still have too few."], "members": [{"member": "MoO₂(OH)–OMoO₂OH", "note": "Binding first.", "ωB97M-V": 35.3, "PBE0-D3(BJ)": 34.2, "r²SCAN-D4": 36.1, "LC-ωPBE-D3(BJ)": 36.0, "ωB97M-V in C-PCM": 41.5}, {"member": "WO₂(OH)–OWO₂OH", "note": "Binding first.", "ωB97M-V": 41.8, "PBE0-D3(BJ)": 39.5, "r²SCAN-D4": 39.4, "LC-ωPBE-D3(BJ)": 42.1, "ωB97M-V in C-PCM": 45.4}], "agreement": {"margin": 4.0, "all methods": {"on_each_member's_sign": {"agree": 2, "disagree": 0}, "on_each_pair's_order": {"agree": 0, "disagree": 0, "too_close_to_tell": 1}}, "PBE0-D3(BJ) against ωB97M-V": {"on_each_member's_sign": {"agree": 2, "disagree": 0}, "on_each_pair's_order": {"agree": 1, "disagree": 0}, "mean_difference": -1.7, "mean_absolute_difference_as_percent_of_the_mean_size": 4.4, "mean_absolute_difference_in_changes_between_members_as_percent_of_their_mean_size": 18.5}, "r²SCAN-D4 against ωB97M-V": {"on_each_member's_sign": {"agree": 2, "disagree": 0}, "on_each_pair's_order": {"agree": 0, "disagree": 0, "too_close_to_tell": 1}, "mean_difference": -0.8, "mean_absolute_difference_as_percent_of_the_mean_size": 4.2, "mean_absolute_difference_in_changes_between_members_as_percent_of_their_mean_size": 49.2}, "LC-ωPBE-D3(BJ) against ωB97M-V": {"on_each_member's_sign": {"agree": 2, "disagree": 0}, "on_each_pair's_order": {"agree": 1, "disagree": 0}, "mean_difference": 0.5, "mean_absolute_difference_as_percent_of_the_mean_size": 1.3, "mean_absolute_difference_in_changes_between_members_as_percent_of_their_mean_size": 6.2}, "ωB97M-V in C-PCM against ωB97M-V": {"on_each_member's_sign": {"agree": 2, "disagree": 0}, "on_each_pair's_order": {"agree": 0, "disagree": 0, "too_close_to_tell": 1}, "mean_difference": 4.9, "mean_absolute_difference_as_percent_of_the_mean_size": 12.7, "mean_absolute_difference_in_changes_between_members_as_percent_of_their_mean_size": 40.0}}}, {"quantity": "the path's highest free energy above the separate reactants at 25 °C, in kJ/mol", "methods_and_checks": ["Each cluster is a free molecule, whose name gives the bond that breaks after a dash, or as atoms 1 and 2 of its SMILES, and one step's rate isn't a film's etch rate. The functionals' values are def2-TZVPD single points by PySCF 2.15.1, in SMD water unless another continuum is named, on B3LYP-D4's structures, which a learned potential proposed, and with B3LYP-D4's vibrations. Any CCSD(T) is Psi4 1.11's DLPNO, with MP2's correction to the basis limit and ωB97M-V's solvation. The separate reactants are the cluster alone, and the etchant with its waters, each at 1 mol/L but for water, which is pure. Every method's barrier is along the path whose top is the lowest found by ωB97M-V, though it may start from a minimum beside that path, and every method's highest free energy is on that same path, which needn't be the lowest by the other methods. These calculations missed their check against measurements. ωB97M-V's barriers are 13 kJ/mol (17%) off on average for molecules in water, and order 49 of 53 clearly different pairs rightly, but its differences are about as far off as the measured ones are large. Against films' etch rates it's 27 kJ/mol (30%) off for Si, Ge and their compounds, and 44 (54%) too low for metals' oxides. It orders only 24 of 35 clear pairs of films rightly, and wrongly makes nitride faster than silica in dilute HF, and Ge slower than Si in H₂O₂.", "A metal starts with at most four neighbours here, fewer than it has in many solids, and so may react far more easily than its film. Its levels include its uptake of water, which is taken to be fast, so they aren't like for like with a nonmetal's. It can take up only the case's own few waters, which it shares with any second metal, so it may still have too few."], "members": [{"member": "MoO₂(OH)–OMoO₂OH", "ωB97M-V": 3.6, "PBE0-D3(BJ)": 0.9, "r²SCAN-D4": -11.9, "LC-ωPBE-D3(BJ)": 2.2, "ωB97M-V in C-PCM": -11.2}, {"member": "WO₂(OH)–OWO₂OH", "ωB97M-V": -29.2, "PBE0-D3(BJ)": -17.1, "r²SCAN-D4": -39.1, "LC-ωPBE-D3(BJ)": -33.0, "ωB97M-V in C-PCM": -65.7}], "agreement": {"margin": 4.0, "all methods": {"on_each_member's_sign": {"agree": 1, "disagree": 0, "too_close_to_tell": 1}, "on_each_pair's_order": {"agree": 1, "disagree": 0}}, "PBE0-D3(BJ) against ωB97M-V": {"on_each_member's_sign": {"agree": 1, "disagree": 0, "too_close_to_tell": 1}, "on_each_pair's_order": {"agree": 1, "disagree": 0}, "mean_difference": 4.7, "mean_absolute_difference_as_percent_of_the_mean_size": 45.1, "mean_absolute_difference_in_changes_between_members_as_percent_of_their_mean_size": 45.1}, "r²SCAN-D4 against ωB97M-V": {"on_each_member's_sign": {"agree": 1, "disagree": 0, "too_close_to_tell": 1}, "on_each_pair's_order": {"agree": 1, "disagree": 0}, "mean_difference": -12.7, "mean_absolute_difference_as_percent_of_the_mean_size": 77.4, "mean_absolute_difference_in_changes_between_members_as_percent_of_their_mean_size": 17.1}, "LC-ωPBE-D3(BJ) against ωB97M-V": {"on_each_member's_sign": {"agree": 1, "disagree": 0, "too_close_to_tell": 1}, "on_each_pair's_order": {"agree": 1, "disagree": 0}, "mean_difference": -2.6, "mean_absolute_difference_as_percent_of_the_mean_size": 15.9, "mean_absolute_difference_in_changes_between_members_as_percent_of_their_mean_size": 7.3}, "ωB97M-V in C-PCM against ωB97M-V": {"on_each_member's_sign": {"agree": 1, "disagree": 0, "too_close_to_tell": 1}, "on_each_pair's_order": {"agree": 1, "disagree": 0}, "mean_difference": -25.6, "mean_absolute_difference_as_percent_of_the_mean_size": 156.4, "mean_absolute_difference_in_changes_between_members_as_percent_of_their_mean_size": 66.2}}}, {"quantity": "the free energy of the whole reaction with the neutral reagent, between separate molecules with no explicit water at 25 °C, in kJ/mol", "methods_and_checks": ["Each cluster is a free molecule, whose name gives the bond that breaks after a dash, or as atoms 1 and 2 of its SMILES, and one step's rate isn't a film's etch rate. The functionals' values are def2-TZVPD single points by PySCF 2.15.1, in SMD water unless another continuum is named, on B3LYP-D4's structures, which a learned potential proposed, and with B3LYP-D4's vibrations. Any CCSD(T) is Psi4 1.11's DLPNO, with MP2's correction to the basis limit and ωB97M-V's solvation. The separate reactants are the cluster alone, and the etchant with its waters, each at 1 mol/L but for water, which is pure.", "Against eight measured equilibria, ωB97M-V's net reactions are 28 kJ/mol (109%) too favourable for the four in which HF replaces a borate's OH, and 6 (47%) off on average for the rest."], "members": [{"member": "MoO₂(OH)–OMoO₂OH", "ωB97M-V": -22.9, "PBE0-D3(BJ)": -23.5, "r²SCAN-D4": -28.9, "LC-ωPBE-D3(BJ)": -22.0, "CCSD(T)": -16.1, "ωB97M-V in C-PCM": -34.0}, {"member": "WO₂(OH)–OWO₂OH", "ωB97M-V": -18.0, "PBE0-D3(BJ)": -21.6, "r²SCAN-D4": -26.1, "LC-ωPBE-D3(BJ)": -19.9, "CCSD(T)": -12.9, "ωB97M-V in C-PCM": -31.9}], "agreement": {"margin": 4.0, "all methods": {"on_each_member's_sign": {"agree": 2, "disagree": 0}, "on_each_pair's_order": {"agree": 0, "disagree": 0, "too_close_to_tell": 1}}, "PBE0-D3(BJ) against ωB97M-V": {"on_each_member's_sign": {"agree": 2, "disagree": 0}, "on_each_pair's_order": {"agree": 0, "disagree": 0, "too_close_to_tell": 1}, "mean_difference": -2.1, "mean_absolute_difference_as_percent_of_the_mean_size": 10.3, "mean_absolute_difference_in_changes_between_members_as_percent_of_their_mean_size": 61.2}, "r²SCAN-D4 against ωB97M-V": {"on_each_member's_sign": {"agree": 2, "disagree": 0}, "on_each_pair's_order": {"agree": 0, "disagree": 0, "too_close_to_tell": 1}, "mean_difference": -7.05, "mean_absolute_difference_as_percent_of_the_mean_size": 34.5, "mean_absolute_difference_in_changes_between_members_as_percent_of_their_mean_size": 42.9}, "LC-ωPBE-D3(BJ) against ωB97M-V": {"on_each_member's_sign": {"agree": 2, "disagree": 0}, "on_each_pair's_order": {"agree": 0, "disagree": 0, "too_close_to_tell": 1}, "mean_difference": -0.5, "mean_absolute_difference_as_percent_of_the_mean_size": 6.8, "mean_absolute_difference_in_changes_between_members_as_percent_of_their_mean_size": 57.1}, "CCSD(T) against ωB97M-V": {"on_each_member's_sign": {"agree": 2, "disagree": 0}, "on_each_pair's_order": {"agree": 0, "disagree": 0, "too_close_to_tell": 1}, "mean_difference": 5.95, "mean_absolute_difference_as_percent_of_the_mean_size": 29.1, "mean_absolute_difference_in_changes_between_members_as_percent_of_their_mean_size": 34.7}, "ωB97M-V in C-PCM against ωB97M-V": {"on_each_member's_sign": {"agree": 2, "disagree": 0}, "on_each_pair's_order": {"agree": 0, "disagree": 0, "too_close_to_tell": 1}, "mean_difference": -12.5, "mean_absolute_difference_as_percent_of_the_mean_size": 61.1, "mean_absolute_difference_in_changes_between_members_as_percent_of_their_mean_size": 57.1}}}]}